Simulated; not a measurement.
{"formula": "HoTl", "space_group": "Pm-3m", "property": "orbital make-up of the electronic states", "method": {"name": "r²SCAN, with Löwdin's projections of the states", "program": "our DFT code", "known_error": "In our tests on 61 crystals, our DFT code and VASP agreed within 0.05 eV on a centre and 1 point on a share nine times in ten, but another choice of orbitals often changes a share by 10 to 60% of itself, and typically moves a centre by 0.1 eV, or by 0.3 for an early metal's d and 0.7 for a metal's p."}, "notes": ["Our DFT code projects the states on free atoms' orbitals, made orthogonal by Löwdin's method, and our own script averages over energy, so counts and shares are approximate.", "A shell's centre is the mean energy of the middle 80% of its filled states, over all its element's atoms, and its marks are the means around their 10% and 90% points. Its count includes its share of the bonds, so a formally empty shell has one too.", "Energies are from the Fermi level, and states are counted down to −17 eV. A shell may have gaps between its marks, so its centre is a mean and needn't be a level. Weight in a distant band can pull a mark far out, and the centre too.", "Densities of states are of both spins, and are converged to about 5%, except beside narrow peaks and in dips. Those at the Fermi level are averaged over about 0.1 eV, so beside a steep edge they take in its tail.", "The rest of the states lies in shells that aren't named, such as most elements' outer s, or in no orbital, as between the atoms. Most metals' empty p shells aren't projected on, so their neighbours' counts and shares take in part of that weight.", "The d shell of Ho is wide enough to take in part of the neighbours' states, so its weight in the filled states and at the Fermi level can be too high.", "These states are calculated without spin–orbit coupling, which would split Tl 6p.", "The remaining notes are on the crystal's structure and ground state.", "A real form can lie above another if it is made at high pressure or temperature. DFT can also misrank two forms, as r²SCAN puts rutile above anatase, and hcp Co above bcc.", "Ho is calculated as trivalent, with its 4f electrons held in the core, so their moment and levels are left out. Its PAW file is pslibrary's, regenerated with an added f projector that was set by agreement with VASP.", "The ground state's values with spin–orbit coupling are our DFT code's without it, plus the changes that VASP finds in r²SCAN, since our DFT code can't add it with our PAW files that hold 4f electrons in the core."], "structure": {"cell": {"a": 3.75}, "sites": [["Ho", "1a", 0, 0, 0], ["Tl", "1b", 0.5, 0.5, 0.5]], "relaxed_in": "r²SCAN", "starting_structure": "a measured one from the Crystallography Open Database"}, "values": {"filled_shells": {"Ho 5d": {"electrons_per_atom": 2.1, "centre_eV": -2.22, "lower_mark_eV": -7.5, "upper_mark_eV": -0.2}, "Tl 6s": {"electrons_per_atom": 1.3, "centre_eV": -7.13, "lower_mark_eV": -8.5, "upper_mark_eV": -3.9}, "Tl 6p": {"electrons_per_atom": 2.2, "centre_eV": -2.23, "lower_mark_eV": -5.9, "upper_mark_eV": -0.6}}, "states_at_the_fermi_level_per_eV_per_atom": 0.71, "mean_states_per_eV_per_atom_in_ranges_from_the_fermi_level": {"−1.5 to 0 eV": 0.57, "−0.3 to 0 eV": 0.71, "0 to 0.3 eV": 0.49, "0 to 1.5 eV": 0.97}, "shares_at_the_fermi_level_percent": {"Ho 5d": 72, "Tl 6p": 19, "Tl 6s": 4, "the rest": 5}, "states_at_the_fermi_level_per_eV_per_atom_of_its_element": {"Ho 5d": 1.01, "Tl 6s": 0.058, "Tl 6p": 0.27}}, "ground_state": {"method": "r²SCAN", "program": "our DFT code", "energy_above_hull_meV_per_atom": 18, "magnetic_order_without_4f_moments": "none"}, "notes_on_the_results": {"notes": ["Within 1.5 eV of the Fermi level the density of states, per eV and atom and averaged over about 0.1 eV, is highest (1.79) at +0.80 eV. Within 1.5 eV of the Fermi level it is lowest (0.35) at +0.25 eV.", "The remaining notes are on the crystal's structure and ground state.", "The crystal lies 18 meV per atom above another structure of this formula, one built by analogy with a form of HoGa, in space group Cmcm."]}, "run_times": {"this_property": ["Our DFT code, r²SCAN single point with density of states (2 atoms, 10×10×10 k-mesh, 18×18×18 k-mesh for the density of states): 8 s on 4 vCPUs (AMD EPYC)."]}}